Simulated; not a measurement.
{"formula": "CaZnO2", "space_group": "Pna2_1", "property": "point defect", "of": {"defect": "Li on Zn's site"}, "method": {"name": "DD-RSH-CAM supercell at one k-point, with the atoms held where r²SCAN left them after a search in PBEsol, and corrected for its size", "program": "VASP 6.6.1, with our DFT code for the band gap and the permittivities, and pydefect 0.10.1 for the correction", "known_error": "Four deep acceptors' levels were 0.4 to 1.2 eV deeper than measured."}, "notes": ["Charges from +1 to −1 were calculated, in a supercell of 64 atoms whose images lie 10.3 Å apart. There, at one mean-value k-point, away from Γ, VASP relaxed ten defect structures with PBEsol, and then, with r²SCAN, the best at each charge that the defect held. A relaxation stops, often at its first step in the second functional, once it is predicted to gain under 4 meV more in the first or 8 meV in the second, and that gain is counted. One that runs out of steps may have up to 50 meV left. The size correction (after Kumagai and Oba) uses a static permittivity of 7.2 to 11.1 by axis.", "VASP then ran DD-RSH-CAM on four of the defect's structures and on the perfect cell, with the atoms held. Those are the states that were stable in r²SCAN or might become so, and the hybrid hasn't tested any other charge. The valence-band top is the perfect cell's highest level, moved by r²SCAN's step from its k-point to the true top, and the gap of 5.5 eV is DD-RSH-CAM's by our DFT code. DD-RSH-CAM's share of exact exchange falls from 100% at short range to 28% at long range, which is the inverse of the crystal's electronic permittivity, and is half way between at 0.4 Å.", "This Li has no valence electron left to give once the defect's charge is −1, so at +1 the further holes are on the host's atoms. Only the nearest neighbours are listed, so longer bonds may be left out.", "In our tests on nine oxides of Zn, Cd or main-group metals, DD-RSH-CAM's gap was always wider than the measured one, by 0.7 eV on average. So this gap may be too wide, and levels may lie nearer one edge or both than is given.", "The remaining notes are on the crystal's structure and ground state.", "The gap in r²SCAN is typically 20 to 30% too narrow, by our tests."], "caution": "Some of these results are doubtful; see the notes after them.", "structure": {"cell": {"a": 6.136, "b": 7.158, "c": 5.151}, "sites": [["Ca", "4a", 0.1047, 0.1218, 0], ["Zn", "4a", 0.0729, 0.6293, 0.019], ["O", "4a", 0.047, 0.6073, 0.4016], ["O", "4a", 0.1031, 0.1405, 0.4508]], "relaxed_in": "r²SCAN", "starting_structure": "a calculated one from the Alexandria database"}, "values": {"host_band_gap_eV": 5.49, "stable_charges": [1, -1], "transition_levels": [{"charges": "+1/-1", "above_valence_band_eV": 2.12, "below_conduction_band_eV": 3.37}]}, "ground_state": {"method": "r²SCAN", "program": "our DFT code", "energy_above_hull_meV_per_atom": 91, "magnetic_order": "none"}, "notes_on_the_results": {"notes": ["As the Fermi level rises through the gap, the defect's charge goes from +1 to −1. (+1/−1) lies 2.12 eV above the valence-band top and 3.37 eV below the conduction-band bottom. It takes more than one electron at once (negative U), and there the charge 0 lies 0.24 eV higher.", "Counting from the valence-band top, the study from r²SCAN's energies, in HSE06's gap of 3.8 eV, has (+1/0) unsettled at 0.51 eV; (0/−1) at 1.15 eV. That puts (0/−1) 2.69 eV below HSE06's conduction-band bottom. That study's energy at a charge of 0 isn't plain r²SCAN's, whose self-interaction tends to spread a carrier. The trapped hole's energy is taken from its orbital, as calculated in the same structure without that carrier.", "At a charge of −1, it has 4 O at 1.92 to 2.15 Å, where Zn had 4 O at 1.94 to 2.02 Å. At a charge of +1, it has 4 O at 1.85 to 2.01 Å, where Zn had 4 O at 1.94 to 2.02 Å, and lies 0.3 Å off the site, and one O atom has moved 1.0 Å off its site, and two O have formed a bond of 1.52 Å.", "At a charge of 0, DD-RSH-CAM leaves a force of 1.6 eV/Å, net of any in the perfect cell, on an atom of a localised state that misses being stable by 0.24 eV, so that state might gain up to some tenths of an eV by relaxing. With self-interaction taken out, the study in r²SCAN traps a hole 1.15 eV from the valence-band top, at a charge of 0. Methods can differ by half an eV or more on such a carrier, even on one structure.", "The remaining notes are on the crystal's structure and ground state.", "Another structure of this formula, one built by analogy with a form of SrZnO₂, in space group Pnma, lies 57 meV per atom below the crystal."]}, "run_times": {"this_property": ["Our DFT code, r²SCAN DFPT permittivity and Born charges with their ground state (16 atoms, 72 k-points, further k-points of its own for the field's response): 28 s on 16 vCPUs (AMD EPYC).", "Our DFT code, RPA@r²SCAN dielectric matrix at one q-point with its ground state (16 atoms, 2 k-points, 944 empty bands, 150 eV screening cutoff): 19 s on 16 vCPUs (AMD EPYC).", "Our DFT code, DD-RSH-CAM single point (16 atoms, 54 k-points): 58 s on 16 vCPUs (AMD EPYC).", "Our DFT code, DD-RSH-CAM's screened stand-in single point with band energies (16 atoms, 54 k-points, bands at 1 k-point): 90 s on 16 vCPUs (AMD EPYC).", "Our DFT code, r²SCAN single point (16 atoms, 48 k-points): 12 s on 4 vCPUs (AMD EPYC).", "Our DFT code, HSE06 single point with band energies (16 atoms, 54 k-points, bands at 1 k-point): 81 s on 16 vCPUs (AMD EPYC).", "Our DFT code, r²SCAN single point with band energies (16 atoms, 96 k-points, bands at 4 k-points): 17 s on 4 vCPUs (AMD EPYC).", "Our DFT code, r²SCAN DFPT Γ-point phonons, permittivity and Born charges with their ground state (16 atoms, 72 k-points, further k-points of its own for the field's response): 51 s on 16 vCPUs (AMD EPYC).", "pydefect, finite-size charge corrections, 19 runs: 2 to 3 s each on 4 vCPUs, summing to 40 s.", "Its runs, timed or not, include those on the perfect crystal, and the semilocal search for the defect's structures."]}}